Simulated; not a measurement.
{"formula": "HfFeGe", "space_group": "Pnma", "property": "a calculation that gave no result", "of": {"calculation": "magnetocrystalline anisotropy", "settings": {"functional": "r2SCAN", "self-consistent": false}}, "method": {"name": "magnetocrystalline anisotropy, for the crystal as relaxed in r²SCAN", "program": "dft"}, "notes": ["The remaining notes are on the crystal's structure and ground state.", "r²SCAN can give a metal moments that are too large, or that the real one lacks, and can choose the wrong order."], "structure": {"cell": {"a": 6.61, "b": 3.69, "c": 7.728}, "sites": [["Hf", "4c", -0.042, 0.25, 0.176], ["Fe", "4c", 0.3731, 0.25, 0.9428], ["Ge", "4c", 0.2454, 0.25, 0.6305]], "relaxed_in": "r²SCAN", "starting_structure": "a calculated one from the Alexandria database"}, "ground_state": {"method": "r²SCAN", "program": "dft", "energy_above_hull_meV_per_atom": 0, "magnetic_order": "ferromagnetic"}, "notes_on_the_results": {"notes": ["The anisotropy is not settled, since spin–orbit coupling cants the spins or mixes the levels too strongly for second variation to hold. Second variation gives K = 0.150 MJ/m³, which isn't given as a value. Spin–orbit coupling is added to the collinear state by second variation. In r²SCAN the spin moments within atomic spheres are Hf −0.14, Fe 2.44 μB. The net spin moment gives μ₀M = 0.51 T. The finest k-mesh has 6,750 points, with 110 empty bands and a smearing of 0.1 eV."]}, "run_times": {"this_calculation": ["r²SCAN single point with force-theorem magnetic anisotropy, 3 runs (12 atoms, 250 k-points, spin-polarised): from 82 s to 16 min (6,750-point k-mesh for the non-self-consistent bands) on 16 vCPUs (Intel Xeon), summing to 24 min.", "pymatgen, Ewald sums of magnetic dipoles: 1 s on 4 vCPUs (AMD EPYC).", "Together these used 6.3 vCPU-hours."]}}